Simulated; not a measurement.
{"formula": "Mg3ZnO4", "space_group": "Cm", "property": "band gap's change with temperature", "method": {"name": "the non-adiabatic theory of Allen, Heine and Cardona, with r²SCAN's electrons and harmonic phonons from displaced atoms in a supercell, and a learned potential's thermal expansion", "program": "VASP 6.6.1, with our DFT code for the Born charges, the electronic permittivity and the expansion's effect on the gap; UPET 0.3.1 for the learned potentials; phonopy 4.13.0 to test the phonons; and our own scripts for the force constants, the longest polar waves, Fröhlich's estimate and the expansion", "known_error": "In our tests on tetrahedral group IV, III–V and II–VI semiconductors, 12 slopes near 300 K were typically 12% off measurement, mostly too gentle, and 15 zero-point shifts 40% off (most against the values in Miglio et al., arXiv:2011.12765), mostly too large in size, but other crystals may err far more: in LiH the method missed nearly all of the gap's measured fall from 0 to 300 K."}, "notes": ["Each shift, and each change of the cell, is from the static crystal, whose atoms are at rest. A band edge's shift is positive upward in energy. The edges' wave vectors are the ground state's, and a real or warm crystal may order its valleys otherwise. Excitons, spin–orbit coupling and the phonons' anharmonicity are left out.", "The thermal expansion is by the quasi-harmonic approximation to first order, in the learned potential PET-OMAD, on a structure that the potential relaxed and DFT didn't. Its strains are put on the cell that is given, and DFT gives their effect on the gap.", "Such potentials' expansions are typically 10 to 20% off measurement, and sometimes far more, and they often err on which axis expands more.", "The phonons were calculated in one supercell, of 64 atoms and with one wave vector for its electrons, and interpolated to a mesh of 22×22×14, with a correction for longer polar waves.", "A broadening of the levels by 20 meV leaves the polar phonons' part of the slope unsure by about 20%, and usually too steep.", "The interpolation has the atoms' dipoles but not their quadrupoles, which overstates the piezoelectric coupling to sound, and can steepen the gap's fall by a few hundredths of a meV/K.", "Fröhlich's binding, αħω, is what the field of the polar phonons alone would give a carrier at its band edge, and is only for comparison. Its mass is the square of the mean of √m over directions and over the edge's bands, a polar phonon's energy from the edge.", "The gap at 300 K is the ground state's gap plus the shift, so it has that gap's error.", "The remaining notes are on the crystal's structure and ground state.", "The gap in r²SCAN is typically 20 to 30% too narrow, by our tests."], "caution": "The crystal's structure or ground state is in some doubt; see the notes after the results.", "values": {"slope_at_300_K_meV_per_K": -0.63, "zero_point_shift_meV": -462, "shift_at_300_K_meV": -566, "change_from_0_to_300_K_meV": -104, "band_gap_at_300_K_in_r²SCAN_eV": 2.64, "by_vibrations_at_a_fixed_lattice": {"slope_at_300_K_meV_per_K": -0.56, "zero_point_shift_meV": -427, "shift_at_300_K_meV": -523}, "by_thermal_expansion": {"slope_at_300_K_meV_per_K": -0.07, "zero_point_shift_meV": -34, "shift_at_300_K_meV": -43}, "valence_edge_at_a_fixed_lattice": {"at": "Γ", "slope_at_300_K_meV_per_K": 0.31, "zero_point_shift_meV": 282, "shift_at_300_K_meV": 337}, "conduction_edge_at_a_fixed_lattice": {"at": "Γ", "slope_at_300_K_meV_per_K": -0.24, "zero_point_shift_meV": -146, "shift_at_300_K_meV": -186}, "frohlich_coupling": {"hole": 4.0, "electron": 1.2}, "frohlich_binding_meV": {"hole": 329, "electron": 101}, "frohlich_mass_m_e": {"hole": 3.5, "electron": 0.33}, "mean_electronic_permittivity": 3.1, "mean_static_permittivity": 6.3, "mean_polar_phonon_meV": 82, "mean_phonon_meV": 48, "rms_displacement_along_one_axis_pm": {"O": {"0 K": 5.4, "300 K": 7.8}, "Mg": {"0 K": 4.9, "300 K": 7.7}, "Zn": {"0 K": 4.2, "300 K": 8.1}}, "volume_change_in_a_learned_potential_percent": {"0 K": 0.83, "300 K": 0.89}, "axes_change_at_300_K_in_a_learned_potential_percent": {"a": 0.17, "b": 0.43, "c": 0.47}}, "structure": {"cell": {"a": 11.656, "b": 3.274, "c": 5.655, "beta": 119}, "sites": [["Mg", "2a", 0, 0, 0], ["Mg", "2a", 0.2488, 0, 0.915], ["Mg", "2a", 0.498, 0, 0.5028], ["Zn", "2a", 0.7461, 0, 0.4172], ["O", "2a", 0.0554, 0, 0.723], ["O", "2a", 0.3032, 0, 0.3046], ["O", "2a", 0.5503, 0, 0.2197], ["O", "2a", 0.8053, 0, 0.8086]], "relaxed_in": "r²SCAN", "starting_structure": "an ordered model of a disordered alloy, made by putting other elements into a structure from the Materials Project or the Crystallography Open Database and relaxing it with the learned potential PET-OMat"}, "ground_state": {"method": "r²SCAN", "program": "our DFT code", "energy_above_hull_meV_per_atom": 82, "band_gap_eV": 3.21, "magnetic_order": "none"}, "notes_on_the_results": {"notes": ["A second learned potential, PET-MAD, gives its own expansion, likewise of a structure that it relaxed, which moves the gap by −39 meV at 0 K and −49 meV at 300 K, with a slope of −0.078 meV/K.", "Halving that mesh moves the shifts at 0 and 300 K by 25 and 14 meV, and the slope by 0.01 meV/K.", "In VASP's runs for the vibrations, the gap between the wave vectors of the ground state's edges is 3.20 eV before any shift.", "The remaining notes are on the crystal's structure and ground state.", "Another structure of this formula, one from the Materials Project in space group Pm-3m, lies 60 meV per atom below the crystal."]}, "run_times": {"this_property": ["Our DFT code, r²SCAN single point, 8 runs (8 atoms): from 8 s (96 k-points) to 15 s (384 k-points) on 4 vCPUs (AMD EPYC), summing to 1.8 min.", "Our DFT code, r²SCAN DFPT permittivity and Born charges with their ground state (8 atoms, 96 k-points, further k-points of its own for the field's response): 8 s on 16 vCPUs (AMD EPYC).", "The learned potential PET-OMAD, relaxation, and quasi-harmonic phonons in supercells (8-atom unit cell): 66 s on 4 vCPUs (AMD EPYC).", "Our DFT code, r²SCAN single point with band energies, 10 runs (8 atoms, 96 k-points): from 5 s (bands at 5 k-points) to 12 s (bands at 85 k-points) on 4 vCPUs (AMD EPYC), summing to 98 s.", "The learned potential PET-MAD, relaxation, and quasi-harmonic phonons in supercells (8-atom unit cell): 79 s on 4 vCPUs (AMD EPYC)."]}}